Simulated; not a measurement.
{"material": "AlN with Ca on 8.33% of the cation sites and Si on 8.33% of the cation sites, as a (0001) film at -2% biaxial strain", "series": ["AlN with 4 X on cation sites and 4 Si on cation sites, in a cell of 48 formula units, as a film at -2% strain: the element X changes", "AlN with 4 Ca on cation sites and 4 X on cation sites, in a cell of 48 formula units, as a film at -2% strain: the element X changes", "AlN with 4 Ca on cation sites and 4 Si on cation sites, in a cell of 48 formula units, as a film: the strain changes", "AlN with n Ca on cation sites and n Si on cation sites, in a cell of 48 formula units, as a film at -2% strain: the number n changes"], "method": "Plane-wave PAW DFT in our DFT code, with static nuclei, in a neutral periodic cell of 48 formula units, Al40Ca4Si4N48. Structures were searched with the learned potential PET-MAD, which also proposed the steps, and relaxed on r²SCAN+rVV10's forces at the k-point (¼, ¼, ¼). Values in r²SCAN, PBEsol and LDA are each relaxed again in that functional, on its own lattice, and HSE06's are single points on the r²SCAN+rVV10 structures. Energies, gaps and charges are taken on four k-points that include Γ, after a search for lower electronic states, which also tries spin in the main method, and in the others if the gap is narrow. A gap is between the last filled and the first empty level there, a defect's included. The smooth cutoff is centred at 570 eV, or 510 eV in HSE06. The film is a bulk cell with no surfaces, whose plane is held at this strain from the same composition's stress-free wurtzite phase (positive is tensile). Its height is free. The cations are in one fixed quasi-random arrangement. Coordinations are Hoppe's effective ones, with their weighted bond lengths. The layered structure is the wurtzite's own cell, relaxed with each column's mean buckling held at zero, so it needn't be a minimum. Two cells' levels are lined up by the mean electrostatic potential at their N atoms. There is no vibrational, surface or interface energy.", "known_errors": ["The checks against measurements give mean differences, for r²SCAN+rVV10 unless another method is named. Our marks were set beforehand. A value's is in brackets, and changes between compositions or stresses have to be within 50% of their size, with 80% going the right way.", "The lattice constant a, against AlScN and GaScN films: 0.8% off on 13 values (mark 1%); the changes are 31% off; 9 of 9 go the right way. This met our marks.", "The ratio c/a, against AlScN, AlBN, GaScN and ZnMgO films: 0.9% off on 20 values (mark 1.5%); the changes are 33% off; 12 of 12 go the right way. This met our marks.", "The HSE06 gap, against AlScN, AlBN, AlYN and ZnMgO films: 12% off on 13 values (mark 10%); the changes are 39% off; 7 of 8 go the right way. This missed our marks.", "The dopant's share past which rock salt is lower than wurtzite, against where it first appears in films: 33% off on 4 values (mark 25%). This missed our marks. It's 49% against 35 to 40% in AlScN, 37% against 58% in ZnMgO, and 19% against 30% in AlCrN.", "Other dopants weren't checked, nor the effects of vacancies or strain.", "VASP's r²SCAN+rVV10 differs by 1% on 7 energies (of 339 meV per formula unit on average).", "In undoped crystals, on 33 energies (of 350 meV per formula unit on average), the differences from the RPA are 3% for r²SCAN+rVV10, 5% for r²SCAN, 9% for PBEsol, 6% for LDA and 4% for HSE06.", "A doped cell's stress-free phases are searched twice, the second time harder. So a lower form may remain.", "Another quasi-random arrangement of the dopants changed 36 energies between phases by 5% on average, and 27 meV per formula unit at most."], "energy_over_the_wurtzite_phase_meV_per_formula_unit": {"layered hexagonal (held flat)": {"r²SCAN+rVV10": 631.2, "r²SCAN": 630.3, "PBEsol": 583.1, "LDA": 598.0, "HSE06": 626.4, "methods_agree_on_the_sign": "yes"}}, "lowest_of_these": {"r²SCAN+rVV10": "wurtzite", "r²SCAN": "wurtzite", "PBEsol": "wurtzite", "LDA": "wurtzite", "HSE06": "wurtzite"}, "changes": {"from": "AlN with Ca on 8.33% of the cation sites and Si on 8.33% of the cation sites, as a (0001) film at 0% biaxial strain", "the layered hexagonal (held flat) phase's energy over the wurtzite phase's, in meV per formula unit": {"r²SCAN+rVV10": 163.7, "r²SCAN": 157.9, "PBEsol": 163.5, "LDA": 171.7, "HSE06": 162.3, "methods_agree_on_the_sign": "yes"}, "the wurtzite phase's gap, in eV": {"r²SCAN+rVV10": 0.14, "r²SCAN": 0.15, "PBEsol": 0.13, "LDA": 0.12, "HSE06": 0.15, "methods_agree_on_the_sign": "yes"}, "the wurtzite phase's last filled and first empty levels, in eV": {"HSE06": [0.0, 0.15]}}, "phases": {"wurtzite": {"search": "PET-MAD relaxed 17 starts, of which 17 kept this phase, and r²SCAN+rVV10 refined 1.", "r²SCAN+rVV10": {"a_A": 3.078, "c_A": 5.099, "c_over_a": 1.657, "mean_u": 0.3758, "least_and_most_buckling_of_a_column_A": [0.43, 0.76], "volume_per_cation_site_A3": 20.92, "by_element": {"Al": {"coordination": 3.9, "bond_A": 1.874, "bader_charge_e": 2.5}, "Ca": {"coordination": 4.0, "bond_A": 2.201, "bader_charge_e": 1.41}, "Si": {"coordination": 3.9, "bond_A": 1.773, "bader_charge_e": 3.15}, "N": {"coordination": 3.7, "bond_A": 1.866, "bader_charge_e": -2.46}}, "mean_stress_in_the_plane_GPa": -8.9}, "r²SCAN": {"a_A": 3.082, "c_A": 5.105}, "PBEsol": {"a_A": 3.086, "c_A": 5.109}, "LDA": {"a_A": 3.061, "c_A": 5.068}, "gap_eV": {"r²SCAN+rVV10": 3.74, "r²SCAN": 3.75, "PBEsol": 3.09, "LDA": 3.31, "HSE06": 4.54}}, "layered hexagonal (held flat)": {"r²SCAN+rVV10": {"a_A": 3.078, "c_A": 4.676, "c_over_a": 1.519, "mean_u": 0.5, "least_and_most_buckling_of_a_column_A": [0.0, 0.0], "volume_per_cation_site_A3": 19.18, "by_element": {"Al": {"coordination": 3.2, "bond_A": 1.783, "bader_charge_e": 2.52}, "Ca": {"coordination": 4.1, "bond_A": 2.099, "bader_charge_e": 1.33}, "Si": {"coordination": 3.3, "bond_A": 1.698, "bader_charge_e": 3.17}, "N": {"coordination": 3.1, "bond_A": 1.78, "bader_charge_e": -2.47}}, "mean_stress_in_the_plane_GPa": -44.2}, "r²SCAN": {"a_A": 3.082, "c_A": 4.745}, "PBEsol": {"a_A": 3.086, "c_A": 4.62}, "LDA": {"a_A": 3.061, "c_A": 4.561}, "gap_eV": {"r²SCAN+rVV10": 3.59, "r²SCAN": 3.54, "PBEsol": 2.98, "LDA": 3.08, "HSE06": 4.28}, "last_filled_and_first_empty_levels'_shifts_from_the_wurtzite_phase_eV": {"HSE06": [0.67, 0.41]}}}, "r²SCAN+rVV10_structure_of_the_wurtzite_phase": {"cell_A": [[9.234, 0.0, 0.0], [0.0, 10.662, 0.0], [0.0, 0.0, 10.198]], "fractional_positions": {"Al": "0.0000 0.9984 0.9988; 0.1656 0.2491 0.9959; 0.9999 0.1669 0.2476; 0.1618 0.4120 0.2527; 0.9996 0.9993 0.4991; 0.1665 0.2534 0.4992; 0.9969 0.1674 0.7478; 0.1660 0.4128 0.7421; 0.0037 0.4993 0.9953; 0.1666 0.7496 0.0068; 0.9973 0.6643 0.2542; 0.1654 0.9181 0.2482; 0.9988 0.5016 0.5029; 0.1562 0.7515 0.4978; 0.9994 0.6681 0.7488; 0.1582 0.9164 0.7574; 0.3332 0.9952 0.9913; 0.5001 0.2553 0.0076; 0.3317 0.1674 0.2440; 0.4992 0.4164 0.2417; 0.4948 0.2524 0.4935; 0.3330 0.1603 0.7549; 0.3271 0.5003 0.0152; 0.4995 0.7423 0.0046; 0.5035 0.9192 0.2530; 0.5077 0.7494 0.4954; 0.5033 0.9124 0.7540; 0.8311 0.2592 0.9919; 0.6659 0.1668 0.2571; 0.6673 0.9984 0.5017; 0.8341 0.2485 0.4982; 0.6648 0.1686 0.7394; 0.8363 0.4195 0.7467; 0.6719 0.5035 0.0044; 0.8360 0.7480 0.9938; 0.8323 0.9190 0.2580; 0.6681 0.5007 0.4962; 0.8350 0.7512 0.5026; 0.6741 0.6690 0.7444; 0.8395 0.9149 0.7459", "Ca": "0.3325 0.0059 0.5095; 0.5032 0.4082 0.7629; 0.3340 0.6693 0.7553; 0.6697 0.0089 0.9909", "Si": "0.3312 0.6627 0.2525; 0.3294 0.4961 0.4924; 0.8369 0.4169 0.2513; 0.6715 0.6661 0.2551", "N": "0.9959 0.0003 0.1860; 0.1629 0.2518 0.1817; 0.0003 0.1687 0.4342; 0.1661 0.4234 0.4356; 0.0004 0.0053 0.6851; 0.1654 0.2455 0.6877; 0.9954 0.1678 0.9376; 0.1704 0.4164 0.9349; 0.9914 0.4952 0.1901; 0.1732 0.7421 0.1981; 0.9943 0.6618 0.4360; 0.1456 0.9067 0.4248; 0.0022 0.4998 0.6877; 0.1439 0.7621 0.6770; 0.0044 0.6635 0.9415; 0.1630 0.9132 0.9472; 0.3348 0.9972 0.1863; 0.5033 0.2486 0.1922; 0.3279 0.1942 0.4199; 0.4941 0.4266 0.4333; 0.3297 0.9927 0.7259; 0.4926 0.2231 0.6696; 0.3360 0.1699 0.9438; 0.4986 0.4259 0.9877; 0.3249 0.5058 0.2037; 0.5032 0.7333 0.2005; 0.3322 0.6582 0.4301; 0.5181 0.9055 0.4298; 0.3165 0.4874 0.6548; 0.5254 0.7576 0.6722; 0.3300 0.6625 0.9737; 0.4847 0.8966 0.9367; 0.6701 0.0024 0.2080; 0.8308 0.2632 0.1888; 0.6671 0.1699 0.4403; 0.8352 0.4152 0.4246; 0.6712 0.9995 0.6931; 0.8349 0.2547 0.6823; 0.6619 0.2043 0.9188; 0.8363 0.4246 0.9361; 0.6818 0.5063 0.1996; 0.8238 0.7458 0.1911; 0.6726 0.6637 0.4249; 0.8342 0.9160 0.4430; 0.6880 0.5096 0.6738; 0.8372 0.7497 0.6859; 0.6676 0.6648 0.9375; 0.8574 0.9032 0.9264"}}, "run_times": ["one phase's search with PET-MAD, and its r²SCAN+rVV10 relaxations in our DFT code, 2 runs (96 atoms): 128 to 129 s each on 8 vCPUs (AMD EPYC).", "one phase's r²SCAN+rVV10 relaxations in our DFT code as a clamped film, with starts and steps from PET-MAD (96 atoms): 200 s on 8 vCPUs (Intel Xeon).", "one route's r²SCAN+rVV10 relaxations and elastic bands in our DFT code, with starts and steps from PET-MAD (96 atoms): 747 s on 8 vCPUs (AMD EPYC).", "r²SCAN+rVV10 single points in our DFT code, with a search for lower electronic states and Bader charges (96 atoms): 360 s on 8 vCPUs (AMD EPYC).", "the phases, bands and saddle relaxed again in r²SCAN, in our DFT code, with steps from PET-MAD (96 atoms): 852 s on 8 vCPUs (AMD EPYC).", "r²SCAN single points in our DFT code, with a search for lower electronic states (96 atoms): 50 s on 8 vCPUs (AMD EPYC 9755).", "the phases, bands and saddle relaxed again in PBEsol, in our DFT code, with steps from PET-MAD (96 atoms): 714 s on 8 vCPUs (AMD EPYC).", "PBEsol single points in our DFT code, with a search for lower electronic states (96 atoms): 40 s on 8 vCPUs (AMD EPYC).", "the phases, bands and saddle relaxed again in LDA, in our DFT code, with steps from PET-MAD (96 atoms): 1,008 s on 8 vCPUs (Intel Xeon).", "LDA single points in our DFT code, with a search for lower electronic states (96 atoms): 31 s on 8 vCPUs (AMD EPYC 9755).", "HSE06 single points in our DFT code, with a search for lower electronic states (96 atoms): 22 s on one H100."]}